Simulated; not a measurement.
{"formula": "C5H12ClN3O2", "space_group": "P2_1", "property": "effective masses", "method": {"name": "r²SCAN+rVV10 without spin–orbit coupling or phonons, as the bare bands' conductivity masses, averaged over each edge's carriers at 300 K", "program": "The DFT code and BoltzTraP2 26.3.1"}, "notes": ["A carrier's mass is the harmonic mean over directions.", "The distance to the next band is the least at one k-point, among the states within 0.1 eV of the edge.", "A density-of-states mass gives the effective density of states at 300 K, and can lie under the conductivity mass where a band isn't parabolic.", "Values are capped at 50 mₑ. A heavier mass is only rough, and the interpolation's noise can make it far too light.", "Coordinates of k are in the reciprocal axes of the conventional cell.", "The remaining notes are on the crystal's structure and ground state.", "In a crystal of molecules, the gap in r²SCAN+rVV10 was typically 35 to 45% narrower than by G₀W₀ in our tests."], "structure": {"cell": {"a": 7.664, "b": 4.85, "c": 10.473, "beta": 96.72}, "sites": [["C", "2a", 0.0612, 0, 0.2958], ["C", "2a", 0.0867, 0.3429, 0.6518], ["C", "2a", 0.1008, 0.8785, 0.1681], ["C", "2a", 0.2432, 0.0392, 0.1109], ["C", "2a", 0.2809, 0.931, 0.9815], ["H", "2a", -0.0207, 0.8853, 0.1025], ["H", "2a", 0.0271, 0.218, 0.2857], ["H", "2a", 0.1396, 0.6629, 0.1824], ["H", "2a", 0.18, 1.0104, 0.4863], ["H", "2a", 0.2112, 0.2588, 0.1026], ["H", "2a", 0.2535, 0.6731, 0.6797], ["H", "2a", 0.282, 0.794, 0.3919], ["H", "2a", 0.308, 0.1358, 0.3809], ["H", "2a", 0.343, 0.3739, 0.6226], ["H", "2a", 0.3686, 0.0278, 0.1732], ["H", "2a", 0.3918, 0.0565, 0.8232], ["H", "2a", 0.3468, 0.3209, 0.9286], ["O", "2a", 0.0614, 0.1016, 0.6137], ["O", "2a", 0.2587, 0.6859, 0.9506], ["N", "2a", 0.2177, 0.9817, 0.3949], ["N", "2a", 0.2369, 0.4766, 0.6486], ["N", "2a", 0.3451, 0.1175, 0.9056], ["Cl", "2a", 0.4705, 0.4783, 0.3577]], "relaxed_in": "r²SCAN+rVV10", "starting_structure": "a measured one from the Crystallography Open Database"}, "values": {"electron_mass_mₑ": 7.5, "electron_masses_by_direction_mₑ": {"at 2° from a": 3.5, "along b": 11, "at 2° from the normal to the ab plane": 41}, "electron_density_of_states_mass_mₑ": 6.5, "effective_density_of_conduction_states_at_300_K_per_cm3": 4.2e+20, "conduction_bottom_at": "zone-boundary point k = (0, 0, 0.5)", "distance_to_the_next_conduction_band_eV": 0.21, "hole_mass_mₑ": 8.3, "hole_masses_by_direction_mₑ": {"along b": 3.2, "at 2° from c": 22, "at 2° from the normal to the bc plane": "over 50"}, "hole_density_of_states_mass_mₑ": 12, "effective_density_of_valence_states_at_300_K_per_cm3": 1e+21, "valence_top_at": "zone-boundary point k = (0, 0.5, 0.5)", "distance_to_the_next_valence_band_eV": 0.0}, "ground_state": {"method": "r²SCAN+rVV10", "program": "dft", "energy_above_hull_meV_per_atom": 89, "magnetic_order": "none"}, "notes_on_the_results": {"notes": ["Holes, whose edge lies at the zone-boundary point k = (0, 0.5, 0.5): 3.20 mₑ along b, 22.3 at 2° from c and 170 at 2° from the normal to the bc plane, with a harmonic mean of 8.27. Their density-of-states mass, with all bands and valleys, is 11.7 mₑ. Two bands meet at the edge, to within 5 meV.", "The remaining notes are on the crystal's structure and ground state.", "Its volume ends 5% smaller than in the measured structure from which it began. The calculation leaves out thermal and zero-point expansion."], "on_the_method": {"known_error": "We have no test on crystals of molecules or on bands as narrow as its electrons' and holes', whose masses depend strongly on the functional, and whose real carriers often hop as small polarons."}}, "run_times": {"this_property": ["r²SCAN+rVV10 single point with band energies, 5 runs (46 atoms, 24 k-points): from 13 s (bands at 46 k-points) to 43 s (bands at 320 k-points) on 16 vCPUs (AMD EPYC), summing to 2.5 min.", "BoltzTraP2, band interpolation and Boltzmann transport (46 atoms, 6 bands, 460 irreducible k-points): 6 s on 4 vCPUs (AMD EPYC).", "Together these used 40 vCPU-minutes."]}}